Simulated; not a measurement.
{"formula": "BiCu3O2(SeO3)2I", "space_group": "Pmmn", "property": "magnetic ground state among collinear orders", "method": {"name": "r²SCAN+rVV10", "program": "dft", "known_error": "On insulators without a U in our tests, it told rightly whether a magnet has a net moment or is an antiferromagnet in 124 of 135, missed measured ordered moments by 0.4 μB on average, and gave an order to 9 of 22 that really have none. Its competing phases and elements may have used any of our builds. Put on one zero, their energies agreed within 0.13 meV per atom in nine of ten, but about one magnetic run in fifty ended in another state."}, "notes": ["The moments are spins alone, and a site's is that within a sphere whose radius is about 0.4 of its atom's shortest bond.", "A label such as Cu1 counts that element's sites, in the structure's order.", "The values with spin–orbit coupling rest on a further run, with no atom moved and the spins started along c. All the others leave it out.", "Without a U, the gap in r²SCAN+rVV10 of a compound with moments on an open d shell can be several times too narrow."], "caution": "Some of these results are doubtful; see the notes after them.", "structure": {"origin_choice": 2, "cell": {"a": 6.362, "b": 9.709, "c": 7.303}, "sites": [["Bi", "2a", 0.25, 0.25, 0.2436], ["Cu", "2a", 0.25, 0.25, 0.7948], ["Cu", "4c", 0, 0, 0], ["Se", "4e", 0.25, 0.5554, 0.6119], ["I", "2b", 0.25, 0.75, 0.166], ["O", "4e", 0.25, 0.1138, 0.9918], ["O", "4e", 0.25, 0.1176, 0.5915], ["O", "8g", 0.0404, 0.5833, 0.7558]], "relaxed_in": "r²SCAN+rVV10", "starting_structure": "a calculated one from the Materials Project"}, "values": {"magnetic_order": "ferromagnetic", "kind_of_order_is_decided_in_this_method": false, "net_moment_μB_per_formula_unit": 3.0, "magnetisation_T": 0.16, "site_moments_μB": {"Cu1": 0.66, "Cu2": 0.66, "I": 0.04, "O1": 0.25, "O2": 0.06, "O3": 0.06}, "with_spin_orbit": {"sizes_of_spin_moments_μB": {"Cu": 0.66, "O": {"from": 0.06, "to": 0.25}}, "net_spin_moment_μB_per_formula_unit": 2.99}, "without_it_on_the_same_k_points": {"sizes_of_spin_moments_μB": {"Cu": 0.66, "O": {"from": 0.06, "to": 0.25}}, "net_spin_moment_μB_per_formula_unit": 3.0}, "list_of_orders": [{"order": "parallel spins", "energy_meV_per_magnetic_atom": 0}, {"order": "spins opposed in none of the Cu2–Cu2 pairs at 3.18 Å, none of the Cu1–Cu2 pairs at 3.27 Å, none of the bridged Cu2–Cu2 pairs at 5.80 Å, none of the Cu1–Cu1 pairs at 6.36 Å, all of the Cu1–Cu2 pairs at 6.49 Å and none of the Cu1–Cu1 pairs at 6.53 Å", "energy_meV_per_magnetic_atom": 0.1}, {"order": "spins opposed in none of the Cu2–Cu2 pairs at 3.18 Å, half of the Cu1–Cu2 pairs at 3.27 Å, all of the bridged Cu2–Cu2 pairs at 5.80 Å, none of the Cu1–Cu1 pairs at 6.36 Å, half of the Cu1–Cu2 pairs at 6.49 Å and none of the Cu1–Cu1 pairs at 6.53 Å", "energy_meV_per_magnetic_atom": 5.6}, {"order": "spins opposed in half of the Cu2–Cu2 pairs at 3.18 Å, 1/4 of the Cu1–Cu2 pairs at 3.27 Å, half of the bridged Cu2–Cu2 pairs at 5.80 Å, all of the Cu1–Cu1 pairs at 6.36 Å, 1/4 of the Cu1–Cu2 pairs at 6.49 Å and half of the Cu1–Cu1 pairs at 6.53 Å", "energy_meV_per_magnetic_atom": 7.3}]}, "ground_state": {"method": "r²SCAN+rVV10", "program": "dft", "energy_above_hull_meV_per_atom": 0}, "notes_on_the_results": {"notes": ["By their coarse meshes of k-points, the list's energies can be several meV off.", "The magnetic order is undecided, since the lowest states are too close to rank with confidence. One of them has opposed spins and no net moment, and the values are for another. The pairs that I bridges at over 140° are Cu–I–Cu at 6.36 Å (170°).", "This is the lowest state found from 19 collinear starts. The list's distances and energies, per Cu, are from rougher runs with fewer k-points, on the structure relaxed from parallel spins. With the full k-points, and relaxed only where that promised a gain, the best other state lies 0.1 meV per Cu higher. The gap depends on the order: in r²SCAN+rVV10 and on the same k-points, another state, with opposed spins and no net moment, has a gap that is 0.09 eV wider. The list leaves out further states, from +5.6 up.", "The ground state's band edges weren't searched for again with spin–orbit coupling, so its gap with that may be too wide."]}}